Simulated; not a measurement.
{"formula": "NaDy(SO4)2·H2O", "space_group": "P3_121", "property": "Pockels effect", "method": {"name": "r²SCAN perturbation theory for χ⁽²⁾, the Raman tensors, the Born charges and the vibrations at Γ, in a clamped cell at 0 K and at low optical frequency", "program": "Our DFT code, with our own scripts for combining those by Veithen, Gonze and Ghosez's formula", "known_error": "In our tests of χ⁽²⁾, from which the electrons' part follows, on 17 crystals with gaps over 1.5 eV in r²SCAN, a main entry was typically 15% from the one measured with infrared light and at worst 3 times it, in NaNO₂, and small entries were far rougher."}, "notes": ["The electrons' response keeps r²SCAN's own gap, which is about 6.7 eV on its k-mesh, though a mesh can miss the band edges. The electrons' part of r doesn't rest on the vibrations, and is given for its own best directions.", "The groups that contain hydrogen are held in one orientation here. In a real crystal such groups often turn or are disordered, which can average their share of the effect away.", "The tests that give the known error had no compound of Dy.", "The remaining notes are on the crystal's structure and ground state.", "Dy is calculated as trivalent, with its 4f electrons held in the core, so their moment and levels are left out. Its PAW file is pslibrary's, regenerated with an added f projector that was set by agreement with VASP.", "The gap in r²SCAN is usually too narrow, but the 4f levels that are left out, above all Pr's and Tb's, can really lie inside a wide gap, and make the real one narrower still."], "caution": "Some of these results are doubtful; see the notes after them.", "structure": {"cell": {"a": 6.827, "c": 12.661}, "sites": [["Na", "3a", 0.4739, 0, "1/3"], ["Dy", "3b", 0.4374, 0, "5/6"], ["H", "6c", 0.0406, 0.9503, 0.5442], ["S", "6c", 0.0142, 0.4572, 0.4069], ["O", "3b", 0.089, 0, "5/6"], ["O", "6c", 0.1254, 0.3839, -0.0043], ["O", "6c", 0.1331, 0.6496, 0.3332], ["O", "6c", 0.1284, 0.6214, 0.8508], ["O", "6c", 0.1736, 0.4148, 0.4677]], "relaxed_in": "r²SCAN", "starting_structure": "a calculated one from the Materials Project"}, "values": {"largest_r_pm_per_V": null, "largest_n3r_pm_per_V": null, "largest_n3r_over_the_permittivity_along_the_field_pm_per_V": null, "largest_electrons_part_pm_per_V": 0.01, "refractive_indices_for_light_polarised": {"across c": 1.581, "along c": 1.636}}, "ground_state": {"method": "r²SCAN", "program": "our DFT code", "energy_above_hull_meV_per_atom": 0, "magnetic_order_without_4f_moments": "none"}, "notes_on_the_results": {"notes": ["No r is given. A vibration at Γ is imaginary, at 138i cm⁻¹, so in r²SCAN the crystal would distort, unless zero-point motion or heat holds it. The ions' response is given only at a minimum. That vibration's kinetic energy is 49% O and 47% H. Moving the atoms along the vibration at 138i cm⁻¹ would lower the space group to P3_1."]}, "run_times": {"this_property": ["Our DFT code, r²SCAN DFPT Raman tensors and χ⁽²⁾ with their ground state (45 atoms, 18 k-points): 48 min on 16 vCPUs (Intel Xeon).", "Our DFT code, r²SCAN DFPT Γ-point phonons, permittivity and Born charges with their ground state (45 atoms, 36 k-points): 84 min on 16 vCPUs (Intel Xeon).", "Together these used 35 vCPU-hours."]}}